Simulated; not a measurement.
{"film": "amorphous In–Ga oxide (In:Ga = 1:5)", "defect": "one H in an oxygen vacancy", "method": "Plane-wave PAW DFT in VASP 6.6.1, with the potentials In_d, Ga_d_GW, Zn, O and H, at 450 eV, in a periodic amorphous cell of about 72 metal atoms, made self-consistent at the one k-point (¼, ¼, ¼). Each run begins with a rough one in PBEsol, which in a charged cell gives a BRMIX warning, as it starts from neutral atoms. Every run is a single point at a structure that r²SCAN relaxed in our DFT code, in a cell that a learned potential had quenched. A defect's structure is a minimum from a search about one site. It needn't be the lowest there, nor its charge the stable one. The cell has one defect for about 100 O, and a uniform background cancels any charge. Its O are matched to the perfect film's by the least movement, which also names any vacant site, and a distance from the defect is from the nearest of that site and its H. r²SCAN and LAK are meta-GGAs, and HSE06 is a screened hybrid. A quadrupole coupling, as NMR sees it, is C_Q = eQV_zz/h, where V_zz is the largest principal value in size of the electric field gradient at the nucleus, with the atoms at rest and no spin. η is that tensor's asymmetry, from 0 to 1, and near 1 the sign of C_Q means little. Q is 2.85783 for ²H, −25.58 for ¹⁷O, 772 for ¹¹⁵In, 107 for ⁷¹Ga and 122 for ⁶⁷Zn, in mb (Pyykkö, Mol. Phys. 116, 1328, 2018), the last good to 8%. The cores are frozen, so their polarisation is left out. The atoms described are any H, any hydroxyl's O, the nearest metal to any H on metal and, where electrons are trapped, the nearby metal or pair of metals whose spheres gain most s electrons in r²SCAN. Beside an H, those must also match the metals that hold the electrons in our DFT code. If that leaves no O or no metal, the most changed one is added, which is that within 4 Å whose 1s level the defect moves most, up or down. In, Ga and Zn count as bonded to O within 2.65, 2.35 and 2.5 Å, and to H within 2.45, 2.2 and 2.25, and H to O within 1.3.", "film's_making": "The film is modelled by 8 cubic, periodic and stoichiometric cells of 180 atoms, with no surface and no hydrogen of their own. A learned potential cooled each from a melt, at 10 K/ps from 1,900 to 700 K, at no pressure. r²SCAN relaxed the cells to zero pressure, though a cube keeps a shear stress of about 1 GPa, and aged them: it put a vacancy (neutral, and +2) or a proton at each O, or a hydride beside each metal atom, relaxed, undid that and relaxed again, and kept any form that was over 0.04 eV lower with no O–O or metal–metal bond. A wider search can still find lower ones. A sputtered or ALD film isn't made so, and its structure may differ.", "known_errors": "Against PySCF's r²SCAN with all electrons in 11 small molecules, the gradients at In, Ga and Zn were on average 10 to 12% too small with the usual potentials, and 2 to 4% with semicore ones, which free the next s and p shells. With either they were about 4% too small at O, and 3% too large at H. In four cells of amorphous InGaZnO₄, semicore potentials raised In's by 10%, Ga's by 9% and Zn's by 4%. No value here is corrected for that. In five defects' cells with the usual potentials, a cutoff of 600 eV or four k-points moved an element's in r²SCAN by under 1% on average. No larger cell was tried, and no second code has repeated a film.", "lab_check": "Against seven measured couplings of Zn, Ga and O in crystalline oxides and hydroxides, r²SCAN's median miss was 20%, which misses our bar of 15%, LAK's 20% and HSE06's 18%. r²SCAN's were 20 to 26% too small at three Ga, 43% at the one Zn, and up to 17% too large at three O. With semicore potentials, which we tried afterwards, its median miss was 18%. We found none at In or H, or in a film.", "series": "Quadrupole couplings: single H atoms in oxygen vacancies in amorphous In–Ga oxide (In:Ga = 1:5)", "cell": {"name": "cell 6, site 127, from a later search", "atoms_with_no_defect": "In12 Ga60 O108", "side_Å": 13.13, "film's_density_g/cm³": 5.5}, "charge": "−1", "hydrogen_is": "H on metal", "metals_about_the_vacant_site_in_the_perfect_film": "InGa2", "atoms_within_4_Å_of_the_defect_or_described_below,_by_their_numbers_in_this_cell,_xyz_in_Å": "the vacant site: -0.31 -1.11 -0.64; H 179: 0.00 0.00 0.00; Ga 63: -0.24 -0.72 -2.03; Ga 13: -0.06 -2.72 -0.75; In 7: -1.44 0.58 0.63; O 73: 1.40 -0.34 2.00; O 143: -0.40 1.17 -2.16; Ga 41: 2.24 -1.04 0.59; O 176: 1.59 -2.77 0.20; O 144: 2.58 0.19 -0.75; O 100: -1.26 -3.48 0.50; O 104: 1.43 -1.14 -2.87; O 103: -0.57 1.81 2.20; O 137: 0.98 2.73 -0.13; O 158: -1.86 -0.82 2.26; O 135: -1.58 -0.83 -3.40; O 114: 0.32 -3.75 -2.24; O 165: -3.35 -0.18 -0.30; Ga 71: 2.61 2.00 -0.12; Ga 25: 0.23 2.87 -1.72; Ga 67: 1.22 1.58 2.73; Ga 42: -1.57 -2.62 2.12; O 148: -2.69 2.33 0.55; O 75: 2.69 2.22 1.73; Ga 68: 1.86 -3.19 -3.17", "about_this_form": ["Its H is bonded as at charge +1, and metals nearby trap the two further electrons. Except in Ga-rich films with no In, such forms nearly always lie over their site's form at +1 in HSE06, even with the Fermi level at the conduction edge."], "nuclei": [{"nucleus": "²H of atom 179", "is": "an H on metal", "neighbours_(and_how_many_O_each_metal_has)": "In at 1.68 Å (4 O), Ga at 2.17 Å (3 O); nearest O at 2.46 and 2.49 Å", "C_Q_MHz": {"r²SCAN": 0.075, "LAK": 0.079, "HSE06": 0.076}, "η": {"r²SCAN": 0.17, "LAK": 0.18, "HSE06": 0.18}}, {"nucleus": "¹⁷O of atom 148", "is": "the most changed O within 4 Å", "neighbours_(and_how_many_O_each_metal_has)": "Ga at 1.84 Å (4 O), Ga at 1.88 Å (4 O), In at 2.15 Å (4 O)", "from_the_defect_Å": 3.6, "in_the_perfect_film": "Ga at 1.83 Å (4 O), Ga at 1.86 Å (4 O), In at 2.25 Å (6 O)", "moved_from_there_Å": 0.13, "in_the_perfect_film_in_r²SCAN": {"C_Q_MHz": -5.02, "η": 0.76}, "C_Q_MHz": {"r²SCAN": 5.2, "LAK": 4.84, "HSE06": 5.37}, "η": {"r²SCAN": 0.87, "LAK": 0.89, "HSE06": 0.86}}, {"nucleus": "¹¹⁵In of atom 7", "is": "the nearest metal to an H on metal", "neighbours": "O at 2.15, 2.18, 2.18 and 2.25 Å; H at 1.68 Å; nearest metal Ga at 2.84 Å", "from_the_defect_Å": 1.68, "in_the_perfect_film": "O at 2.12, 2.14, 2.19, 2.21, 2.22 and 2.25 Å; nearest metal Ga at 2.95 Å", "moved_from_there_Å": 0.33, "in_the_perfect_film_in_r²SCAN": {"C_Q_MHz": -119, "η": 0.17}, "C_Q_MHz": {"r²SCAN": -413, "LAK": -407, "HSE06": -432}, "η": {"r²SCAN": 0.3, "LAK": 0.3, "HSE06": 0.3}}, {"nucleus": "⁷¹Ga of atom 63", "is": "a metal with a share of the trapped electrons", "neighbours": "O at 1.90, 1.91 and 1.92 Å; H at 2.17 Å; nearest metal Ga at 2.38 Å", "from_the_defect_Å": 1.44, "in_the_perfect_film": "O at 1.86, 1.86, 1.90, 1.91 and 2.14 Å; nearest metal Ga at 2.92 Å", "moved_from_there_Å": 0.58, "s_electrons_gained_in_r²SCAN": 0.13, "in_the_perfect_film_in_r²SCAN": {"C_Q_MHz": -16.0, "η": 0.83}, "C_Q_MHz": {"r²SCAN": -27.5, "LAK": -28.8, "HSE06": -28.8}, "η": {"r²SCAN": 0.32, "LAK": 0.3, "HSE06": 0.3}}, {"nucleus": "⁷¹Ga of atom 13", "is": "a metal with a share of the trapped electrons", "neighbours": "O at 1.86, 1.89 and 1.91 Å; nearest metal Ga at 2.38 Å", "from_the_defect_Å": 1.63, "in_the_perfect_film": "O at 1.82, 1.83, 1.84 and 1.84 Å; nearest metal Ga at 3.05 Å", "moved_from_there_Å": 0.26, "s_electrons_gained_in_r²SCAN": 0.11, "in_the_perfect_film_in_r²SCAN": {"C_Q_MHz": -10.5, "η": 0.78}, "C_Q_MHz": {"r²SCAN": -18.3, "LAK": -19.8, "HSE06": -19.2}, "η": {"r²SCAN": 0.97, "LAK": 0.89, "HSE06": 0.94}}], "other_atoms_within_4_Å": {"columns": "the atom (and its neighbours), its distance from the defect in Å, C_Q in MHz in the perfect film in r²SCAN, the same here in r²SCAN, LAK and HSE06, and η here in r²SCAN", "rows": ["O 73 (InGa2) 2.46 4.76 5.33 5.00 5.51 0.53", "O 143 (InGa2) 2.49 4.84 -5.16 -4.94 -5.30 0.62", "Ga 41 (4 O) 2.54 24.7 21.7 21.9 22.6 0.85", "O 176 (Ga3) 2.66 5.29 5.56 5.18 5.77 0.67", "O 144 (Ga3) 2.70 5.48 5.86 5.57 6.03 0.20", "O 100 (Ga3) 2.79 4.86 5.70 5.34 5.85 0.22", "O 104 (Ga4) 2.83 -2.63 2.20 2.08 2.24 0.69", "O 103 (InGa2) 2.90 6.27 5.97 5.59 6.17 0.74", "O 137 (Ga2) 2.91 5.05 4.08 3.83 4.23 0.79", "O 158 (InGa2) 3.04 6.06 5.96 5.65 6.14 0.58", "O 135 (InGa2) 3.04 5.51 4.25 3.86 4.48 0.72", "O 114 (Ga3) 3.15 4.06 4.45 4.11 4.62 0.11", "O 165 (InGa2) 3.19 5.87 5.78 5.39 6.00 0.21", "Ga 71 (4 O) 3.29 -19.9 -24.3 -24.2 -25.3 0.60", "Ga 25 (4 O) 3.35 -15.0 -14.3 -14.1 -15.1 0.48", "Ga 67 (5 O) 3.38 -11.4 -16.6 -16.6 -17.0 0.36", "Ga 42 (4 O) 3.40 11.3 10.6 10.5 10.9 0.71", "O 75 (Ga3) 3.90 4.82 5.04 4.82 5.17 0.13", "Ga 68 (5 O) 3.92 -10.5 -10.5 -10.5 -10.9 0.96"]}, "run_times": ["r²SCAN ground state, with core levels and field gradients, in VASP, 2 runs (180 atoms): 606 to 748 s each on 16 vCPUs (Intel Xeon).", "LAK ground state, with core levels and field gradients, in VASP (180 atoms): 592 s on 16 vCPUs (Intel Xeon).", "HSE06 ground state, with core levels and field gradients, in VASP (180 atoms): 6,296 s on 16 vCPUs (AMD EPYC)."]}